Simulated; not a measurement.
{"formula": "Sr2NiPtZn6", "space_group": "Fm-3m", "property": "optical response and colour of a metal", "method": {"name": "r²SCAN", "program": "dft", "known_error": "In our tests on 21 metals, its reflectance near 633 nm missed the measured one by 4 percentage points in the median, but by 19 to 28 in copper, TiN and AuAl₂, and in an earlier test by 38 in VN."}, "notes": ["The spectrum is that of independent particles, without local fields or spin–orbit coupling. The free electrons' damping isn't calculated, but taken as 0.1 eV. The transitions between bands are smeared by 0.1 eV, and their lifetimes, which would smooth peaks and dips, are left out.", "A reflectance is a flat surface's at normal incidence, and the colour is that of its mirror reflection in daylight. They and ε are means over polarisations. The film is free-standing and has that mean ε, and the sunlight is AM1.5G. The sphere is far smaller than the wavelength, and a value for a range is a mean over photon energy. The dip is the lowest clear local minimum from 390 to 750 nm, and its place is only rough.", "The lowest plasmon is taken as the first energy at which ε₁ rises through zero with an ε₂ under 2, or under 5 if that zero is sharp. The strongest peak of energy loss can lie far higher. Over 8 eV ε₁ often grazes zero, so the plasmon can be many eV wide, and another zero could have counted. Its energy hasn't been tested against measurement."], "values": {"unscreened_plasma_energy_of_free_electrons_eV": 3.68, "lowest_plasmon_eV": 12.22, "interband_onset_eV": null, "reflectance_percent": {"450 nm": 48, "550 nm": 38, "633 nm": 42, "650 nm": 41}, "permittivity_at_633_nm": {"ε1": 6.1, "ε2": 14}, "dip_in_reflectance": {"wavelength_nm": 540, "reflectance_percent": 38}, "interband_ε2": {"0.5 eV": 15, "0.75 eV": 5.5, "1 eV": 7.2, "1.25 eV": 14, "1.5 eV": 12, "2 eV": 13, "3 eV": 15, "5 eV": 6.0}, "colour_CIELAB": {"L*": 69, "a*": 6, "b*": -8, "C*": 10}, "sunlight_absorbed_by_an_opaque_piece_percent": 54, "daylight_through_a_10_nm_film_percent": 35, "absorption_of_a_small_sphere_in_water_um2_per_um3": {"400 to 700 nm": 14, "700 to 1350 nm": 8.3}, "mean_interband_ε2_from_800_to_2500_nm": 10}, "structure": {"cell": {"a": 9.44}, "sites": [["Sr", "8c", 0.25, 0.25, 0.25], ["Ni", "4a", 0, 0, 0], ["Pt", "4b", 0.5, 0.5, 0.5], ["Zn", "24e", 0.2411, 0, 0]], "relaxed_in": "r²SCAN", "starting_structure": "a calculated one from the Alexandria database"}, "ground_state": {"method": "r²SCAN", "program": "dft", "energy_above_hull_meV_per_atom": 79, "magnetic_order": "none"}, "notes_on_the_results": {"notes": ["The mean ε₁ first rises through zero at 0.94 eV, but with an ε₂ of 7.2 that is too damped to count as a plasmon. The lowest zero that is sharp, or has little loss, is the plasmon at 12.22 eV.", "Up to 8 eV, the mean ε₂ of the transitions between bands has local peaks of 16 at 1.3 eV and 17 at 2.8 eV. It is already over 1 at 0.3 eV, the lowest energy that is looked at, so no onset is given. A clear window, in which it stays under 1 just above the plasmon, is looked for only where the plasmon lies under 5 eV.", "Between 0.5 and 5 eV, a small sphere of it in water absorbs with its most prominent peak at 0.89 eV, where its cross-section for each volume is 14 μm² per μm³ and ε is −3.4 + 6.7i. By 5 eV that cross-section has risen further, to 88. The sphere's plasmon needs ε₁ near −3.5 and a small ε₂."]}, "run_times": {"this_property": ["r²SCAN single point with independent-particle optics (10 atoms, 7×7×7 k-mesh, 146 bands, k·p interpolation between the k-points): 32 s on 4 vCPUs (AMD EPYC)."]}}